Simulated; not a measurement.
{"formula": "Y8Pt3AsTe4", "space_group": "R-3m", "property": "Bader charges", "method": {"name": "r²SCAN+rVV10, with Bader's analysis of the density", "program": "our DFT code", "known_error": "In our tests on over 100 crystals, our DFT code's and VASP's mean charges of an element differed by 0.01 e in the median, and by about 0.3 e at most, in perchlorates, where our DFT code's match a calculation with all the electrons."}, "notes": ["A Bader charge is not an oxidation state: in a salt it's usually smaller, and in an alloy it also counts how the atoms share the space.", "Our own script averages the atoms' charges, and gives any maximum of the density on a bond between two like atoms of a non-metal or metalloid to those atoms.", "Electrons between the atoms, as in an electride, count as an atom's unless the density has a maximum there.", "The values leave out spin–orbit coupling."], "caution": "The crystal's structure or ground state is in some doubt; see the notes after the results.", "values": {"mean_charges_e": {"Y": 1.76, "Pt": -2.21, "As": -1.91, "Te": -1.39}, "mean_basin_volumes_Å3": {"Y": 16.0, "Pt": 35.4, "As": 34.1, "Te": 40.2}}, "structure": {"cell": {"a": 8.308, "c": 21.547}, "sites": [["Y", "6c", 0, 0, 0.2368], ["Y", "18h", 0.1636, 0.8364, 0.0945], ["Pt", "9d", 0.5, 0, 0.5], ["As", "3b", 0, 0, 0.5], ["Te", "3a", 0, 0, 0], ["Te", "9e", 0.5, 0, 0]], "relaxed_in": "r²SCAN+rVV10", "starting_structure": "a calculated one from the Alexandria database"}, "ground_state": {"method": "r²SCAN+rVV10", "program": "our DFT code", "energy_above_hull_meV_per_atom": 78, "magnetic_order": "none"}, "notes_on_the_results": {"notes": ["The remaining notes are on the crystal's structure and ground state.", "Spin–orbit coupling takes the ground state's density of states at the Fermi level from 0.74 to 0.59 per eV per atom. So large a change may come from a sharp peak, and is then unreliable."]}, "run_times": {"this_property": ["Our DFT code, r²SCAN+rVV10 single point with Bader charges (16 atoms, 8×8×8 k-mesh): 44 s on 16 vCPUs (Intel Xeon)."]}}